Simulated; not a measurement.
{"formula": "MgZn2F6", "space_group": "P-31m", "property": "band gap under pressure", "method": {"name": "r²SCAN, from cells of slightly less and more volume with the shape and atoms relaxed, at 0 K", "program": "dft", "known_error": "In our tests of r²SCAN on nine mostly stiff crystals without moments, the gap's dE/d ln V was on average 1.0 eV from the measured one and its dE/dP 7 meV per GPa, though a soft crystal's error per GPa can be many times that."}, "notes": ["The remaining notes are on the crystal's structure and ground state.", "The gap of a halide in r²SCAN is typically 25 to 35% too narrow, by our tests."], "values": {"gap_slope_with_pressure_meV_per_GPa": 29.9, "gap_slope_with_log_volume_eV": -3.11, "least_direct_gap_slope_with_log_volume_eV": -3.87, "hydrostatic_bulk_modulus_GPa": 104}, "structure": {"cell": {"a": 5.097, "c": 4.436}, "sites": [["Mg", "1a", 0, 0, 0], ["Zn", "2d", "1/3", "2/3", 0.5], ["F", "6k", 0.3277, 0, 0.2547]], "relaxed_in": "r²SCAN", "starting_structure": "a calculated one, made by putting other elements into a structure from the Materials Project or the Crystallography Open Database and relaxing it with the learned potential PET-OMat"}, "ground_state": {"method": "r²SCAN", "program": "dft", "energy_above_hull_meV_per_atom": 32, "band_gap_eV": 5.31, "magnetic_order": "none"}, "notes_on_the_results": {"notes": ["With 2% less and more volume (steps of 0.02 in ln V), and the shape and atoms relaxed, the pressure changes by +2.18 and −1.98 GPa, which is a bulk modulus of 104 GPa. Each 1% of volume changes a by 0.24% and c by 0.51%.", "The r²SCAN gap changes by +63 meV when squeezed and by −62 meV when stretched, so dE/d ln V is −3.11 eV and dE/dP is 29.9 meV per GPa.", "The least direct gap changes by +78 meV when squeezed and by −77 meV when stretched, so its dE/d ln V is −3.87 eV and its dE/dP is 37.2 meV per GPa.", "The remaining notes are on the crystal's structure and ground state.", "Another structure of this formula, one from Alexandria in space group P4_2/mnm, lies 30 meV per atom below the crystal."]}, "run_times": {"this_property": ["r²SCAN relaxation in a fixed cell, 5 runs (9 atoms, 576 k-points): from 5 s (1 step) to 10 s (3 steps) on 16 vCPUs (AMD EPYC), summing to 38 s.", "r²SCAN single point with band energies, 3 runs (9 atoms, 96 k-points, bands at 50 k-points): 7 s each on 4 vCPUs (AMD EPYC), summing to 21 s.", "Together these used 12 vCPU-minutes."]}}